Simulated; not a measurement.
{"formula": "C6H4BO2Br", "space_group": "C2/c", "property": "effective masses", "method": {"name": "r²SCAN+rVV10 without spin–orbit coupling or phonons, as the bare bands' conductivity masses, averaged over each edge's carriers at 300 K", "program": "The DFT code and BoltzTraP2 26.3.1"}, "notes": ["A carrier's mass is the harmonic mean over directions.", "The distance to the next band is the least at one k-point, among the states within 0.1 eV of the edge.", "Coordinates of k are in the reciprocal axes of the conventional cell.", "The remaining notes are on the crystal's structure and ground state.", "In a crystal of molecules, the gap in r²SCAN+rVV10 was typically 35 to 45% narrower than by G₀W₀ in our tests."], "caution": "Some of these results are doubtful; see the notes after them.", "structure": {"cell": {"a": 10.611, "b": 9.956, "c": 7.048, "beta": 120.48}, "sites": [["C", "8f", 0.0704, 0.0115, 0.2665], ["C", "8f", 0.0703, 0.2252, 0.7655], ["C", "8f", 0.1443, 0.1055, 0.7826], ["H", "8f", 0.1252, 0.3192, 0.7775], ["H", "8f", 0.2534, 0.1048, 0.8063], ["B", "4e", 0, 0.2185, 0.25], ["O", "8f", 0.1167, 0.1425, 0.2781], ["Br", "4e", 0, 0.4093, 0.25]], "relaxed_in": "r²SCAN+rVV10", "starting_structure": "a measured one from the Crystallography Open Database"}, "values": {"electron_mass_mₑ": 1.8, "electron_masses_by_direction_mₑ": {"along b": 1.2, "at 23° from the normal to the ab plane": 1.6, "along [10−1]": 4.9}, "electron_density_of_states_mass_mₑ": 3.1, "effective_density_of_conduction_states_at_300_K_per_cm3": 1.4e+20, "conduction_bottom_at": "near k = (0.54, 0, −0.39)", "distance_to_the_next_conduction_band_eV": 0.03, "hole_mass_mₑ": 3.1, "hole_masses_by_direction_mₑ": {"along c": 1.1, "along b": 14, "normal to the bc plane": 33}, "hole_density_of_states_mass_mₑ": 5.7, "effective_density_of_valence_states_at_300_K_per_cm3": 3.4e+20, "valence_top_at": "Γ", "distance_to_the_next_valence_band_eV": 0.63}, "ground_state": {"method": "r²SCAN+rVV10", "program": "dft", "energy_above_hull_meV_per_atom": 245, "magnetic_order": "none"}, "notes_on_the_results": {"notes": ["The remaining notes are on the crystal's structure and ground state.", "Its volume ends 5% smaller than in the measured structure from which it began. The calculation leaves out thermal and zero-point expansion."], "on_the_method": {"known_error": "We have no test on crystals of molecules or on bands as narrow as its holes', whose masses depend strongly on the functional, and whose real carriers often hop as small polarons."}}, "run_times": {"this_property": ["r²SCAN+rVV10 single point with band energies, 6 runs (28 atoms, 36 k-points): from 6 s (bands at 5 k-points) to 20 s (bands at 320 k-points) on 16 vCPUs (AMD EPYC), summing to 73 s.", "BoltzTraP2, band interpolation and Boltzmann transport (28 atoms, 4 bands, 565 irreducible k-points): 17 s on 4 vCPUs (AMD EPYC).", "Together these used 21 vCPU-minutes."]}}